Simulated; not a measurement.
{"formula": "InAlAs2", "space_group": "I-42d", "property": "lattice thermal conductivity", "of": {"temperature_K": 600}, "method": {"name": "the phonons' Boltzmann equation with three-phonon, four-phonon and isotope scattering, and wave-like tunnelling between branches, on forces from r²SCAN+rVV10", "program": "The DFT code, phono3py 4.13 and FourPhonon 1.3, with our own scripts for the force constants", "known_error": "In our test of r²SCAN near 300 K on 44 crystals that are bonded in three dimensions, it lay typically 13% above single crystals' measured values and 50% above polycrystals', and one in ten was off by a factor of 2."}, "notes": ["In and Al are ordered here on sites with like surroundings, over which a real sample may mix them at random. The conductivity is the ordered model's. Scattering by disorder is left out, so the disordered alloy's may be several times lower, above all where it mixes unlike masses.", "The conductivity is a mean over directions, for the perfect lattice as it is at 0 K, whether or not that survives to this temperature.", "The force constants were fitted to the forces in 140 randomly displaced supercells, with Born charges found by perturbation theory with r²SCAN.", "The strongest bonds set the cubic forces' share, which says little of a loosely held atom.", "The carriers' medians are weighted by the heat that each mode carries, and that of the free path needn't be the product of the other two. These medians follow whichever modes still carry the heat, so more scattering can raise them.", "Branches are counted from the lowest at each wavevector.", "The phonons' mesh has 1,210 wavevectors, and a listed mode's share of the heat is that of all its equivalent wavevectors together. The modes nearest Γ also stand for the longer waves that the mesh misses, so their shares, and those of the lowest frequencies, depend on the mesh. The four-phonon rates are sampled at random, so the lifetime and share of a mode that is scattered mostly that way can be far off.", "Tunnelling between branches is in the conductivity, and is left out of the shares of the heat and of the medians. Tunnelling isn't calculated again for any figure in grains, with one isotope or without four-phonon scattering.", "The grains' walls are taken to scatter every phonon.", "Wavevectors q are in the reciprocal axes of the conventional cell.", "The remaining notes are on the crystal's structure and ground state.", "The gap in r²SCAN+rVV10 is typically 20 to 30% too narrow, by our tests."], "values": {"conductivity_W_per_m_K": 8.3, "conductivity_by_axis_W_per_m_K": {"a": 8.6, "b": 8.6, "c": 7.8}, "isotopically_pure_conductivity_W_per_m_K": 8.3, "conductivity_in_100_nm_grains_W_per_m_K": 3.7, "lattice_thermal_diffusivity_mm2_per_s": 5.1, "isochoric_heat_capacity_MJ_per_m3_K": 1.61, "heat_carriers": {"median_free_path_nm": 170, "median_speed_km_per_s": 2.4, "median_lifetime_ps": 60, "percent_of_heat_capacity_that_carries_half_the_heat": 0.57}, "frequency_below_which_heat_is_carried_cm-1": {"50%": 37, "90%": 99}, "percent_of_heat_by_frequency_cm-1": {"0 to 20": 11, "20 to 40": 43, "40 to 60": 24, "60 to 80": 8, "80 to 100": 4, "100 to 120": 2, "120 to 140": 2, "140 to 160": 1, "over 160": 4}, "percent_of_heat_by_branch": {"1": 29, "2": 26, "3": 25, "4": 2, "5": 4, "6": 3, "7 to 24": 11}, "modes_that_carry_the_most_heat": [{"branch": 3, "at": "q = (1/11, 0, 0)", "equivalent_wavevectors": 4, "frequency_cm-1": 24, "speed_km_per_s": 4.5, "lifetime_ps": 220, "percent_of_heat": 6.6}, {"branch": 3, "at": "q = (1/11, 0, 1/5)", "equivalent_wavevectors": 8, "frequency_cm-1": 38, "speed_km_per_s": 4.6, "lifetime_ps": 85, "percent_of_heat": 4.8}, {"branch": 3, "at": "q = (0, 0, 1/5)", "equivalent_wavevectors": 2, "frequency_cm-1": 26, "speed_km_per_s": 4.4, "lifetime_ps": 210, "percent_of_heat": 3.4}, {"branch": 1, "at": "q = (1/11, 0, 0)", "equivalent_wavevectors": 4, "frequency_cm-1": 15, "speed_km_per_s": 2.9, "lifetime_ps": 250, "percent_of_heat": 3.1}, {"branch": 2, "at": "q = (1/11, 0, 1/5)", "equivalent_wavevectors": 8, "frequency_cm-1": 24, "speed_km_per_s": 3.0, "lifetime_ps": 100, "percent_of_heat": 2.5}, {"branch": 3, "at": "q = (1/11, 1/11, 0)", "equivalent_wavevectors": 4, "frequency_cm-1": 36, "speed_km_per_s": 4.7, "lifetime_ps": 82, "percent_of_heat": 2.4}, {"branch": 2, "at": "q = (1/11, 0, 0)", "equivalent_wavevectors": 4, "frequency_cm-1": 16, "speed_km_per_s": 2.9, "lifetime_ps": 180, "percent_of_heat": 2.2}, {"branch": 1, "at": "q = (1/11, 0, 1/5)", "equivalent_wavevectors": 8, "frequency_cm-1": 17, "speed_km_per_s": 2.1, "lifetime_ps": 170, "percent_of_heat": 2.1}], "heat_capacity_weighted_anharmonic_linewidth_percent_of_frequency": 1.1, "cubic_forces_at_classical_thermal_displacements_percent_of_harmonic": 24, "four_phonon_percent_of_heat_carrying_phonons_scattering": 22, "tunnelling_percent_of_conductivity": 2}, "structure": {"cell": {"a": 5.871, "c": 11.689}, "sites": [["In", "4a", 0, 0, 0], ["Al", "4b", 0, 0, 0.5], ["As", "8d", 0.2761, 0.25, 0.125]], "relaxed_in": "r²SCAN+rVV10", "starting_structure": "a calculated one from the Alexandria database"}, "ground_state": {"method": "r²SCAN+rVV10", "program": "dft", "energy_above_hull_meV_per_atom": 0, "magnetic_order": "none"}, "notes_on_the_results": {"notes": ["The conductivity would be 33% higher without four-phonon scattering, and 1% lower in the relaxation-time approximation.", "Our own correction for the longest sound waves, which phono3py's mesh samples poorly, gives 14% of the conductivity.", "A separate calculation of its harmonic spectrum, by frozen waves, found no imaginary mode at its own wavevectors.", "The remaining notes are on the crystal's structure and ground state.", "An estimate puts this formula's other structure higher. It rests on a stored DFT result in the DFT code's r²SCAN, shifted by a fit to the scale of the DFT code's r²SCAN+rVV10. Only the shift depends on a structure that a learned potential relaxed."]}, "run_times": {"this_property": ["Drawing of randomly displaced supercells: 1 s on 4 vCPUs (Intel Xeon).", "r²SCAN+rVV10 single point, 116 runs: from 7 s (32 atoms, 9 k-points) to 25 s (40 atoms, 12 k-points) on 16 vCPUs, summing to 24 min.", "r²SCAN+rVV10 single point, 28 runs (24 atoms): from 17 s (9 k-points) to 37 s (12 k-points) on 4 vCPUs, summing to 12 min.", "r²SCAN DFPT permittivity and Born charges with their ground state (8 atoms, 147 k-points, 8×8×8 k-mesh for the density and further k-points of its own for the field's response): 35 s on 16 vCPUs (AMD EPYC).", "phono3py and FourPhonon, phonon Boltzmann transport with three-phonon scattering and randomly sampled four-phonon processes, after a fit of force constants to given forces (8 atoms, 1,210 three-phonon q-points): 2.8 min on 16 vCPUs (Intel Xeon).", "Together these used 8.0 vCPU-hours."]}}